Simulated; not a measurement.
{"formula": "LaAsS3", "space_group": "P2_1/m", "property": "band gap under pressure", "method": {"name": "r²SCAN, from cells of slightly less and more volume with the shape and atoms relaxed, at 0 K", "program": "dft", "known_error": "In our tests of r²SCAN on nine mostly stiff crystals without moments, the gap's dE/d ln V was on average 1.0 eV from the measured one and its dE/dP 7 meV per GPa, though a soft crystal's error per GPa can be many times that."}, "notes": ["The remaining notes are on the crystal's structure and ground state.", "The gap in r²SCAN is typically 20 to 30% too narrow, by our tests."], "caution": "Some of these results are doubtful; see the notes after them.", "structure": {"cell": {"a": 5.384, "b": 6.45, "c": 6.871, "beta": 105.19}, "sites": [["La", "2e", 0.188, 0.25, 0.2894], ["As", "2e", 0.4241, 0.25, 0.8725], ["S", "2e", 0.8405, 0.25, 0.8747], ["S", "4f", 0.2978, 0.5157, 0.662]], "relaxed_in": "r²SCAN", "starting_structure": "a guess, made by putting other elements into another crystal's structure, and relaxing or resizing it with learned potentials"}, "values": {"gap_slope_with_pressure_meV_per_GPa": 11.0, "gap_slope_with_log_volume_eV": -0.58, "least_direct_gap_slope_with_log_volume_eV": -0.58, "hydrostatic_bulk_modulus_GPa": 53.0}, "ground_state": {"method": "r²SCAN", "program": "dft", "energy_above_hull_meV_per_atom": 7, "band_gap_eV": 1.82, "magnetic_order": "none"}, "notes_on_the_results": {"notes": ["With 2% less and more volume (steps of 0.02 in ln V), and the shape and atoms relaxed, the pressure changes by +1.12 and −1.00 GPa, which is a bulk modulus of 53.0 GPa. Each 1% of volume changes a by 0.23%, b by 0.29% and c by 0.54%, and the angles too.", "The r²SCAN gap changes by +11 meV when squeezed and by −12 meV when stretched, so dE/d ln V is −0.58 eV and dE/dP is 11.0 meV per GPa.", "The gap stays direct, so the least direct gap has nearly the same slope.", "In this method a strain lowers the structure's energy, so it is mechanically unstable, and these results are for it with its symmetry kept.", "A slope of under 1 eV in the volume is within the method's error, so even its sign is unsure.", "The remaining notes are on the crystal's structure and ground state.", "Learned potentials relaxed some other structures of this formula and put them higher, and DFT didn't calculate them, so one may still be lower."]}, "run_times": {"this_property": ["r²SCAN relaxation in a fixed cell, 7 runs (10 atoms, 160 k-points): from 10 s (3 steps) to 17 s (6 steps) on 16 vCPUs (AMD EPYC), summing to 94 s.", "r²SCAN single point with band energies, 3 runs (10 atoms, 40 k-points, bands at 51 k-points): 14 to 15 s each on 4 vCPUs (AMD EPYC), summing to 43 s.", "Together these used 28 vCPU-minutes."]}}